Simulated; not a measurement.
{"material": "amorphous Ta₀.₈La₀.₂O₂.₃ on Ge", "family": "amorphous insulators on silicon, germanium and other cubic channels", "design": {"channel": "Ge", "host": "Ta", "guest": "La", "share": 0.2, "nitrogen": 0}, "what": "one periodic stack of amorphous Ta₀.₈La₀.₂O₂.₃ and Ge(001), with two interfaces", "formula": "La7Ta29Ge88O99", "method": "A stack is periodic, with two abrupt interfaces on Ge(001), and has no native oxide, interlayer, hydrogen or fixed charge. The insulator has just enough extra anions to take the electrons of the faces' cut bonds. The insulator was melted and quenched between the faces by the learned potential PET-MAD, with every mass set to 25 u, under restraints that keep the channel whole, its back bonds free of anions, the anions apart and the film unpolarised. Then r²SCAN relaxed it for up to about eight steps at one k-point, with the channel's inner planes held, and lined up the two sides by the potentials at their atoms. The insulator's edges are medians over 6 cells of the glass alone, which PET-MAD quenched and r²SCAN relaxed. They are from PBE0 with 1/ε∞ of exact exchange, in one snapshot of PET-MAD's zero-point and 300 K vibrations. The channel's edges are HSE06's at r²SCAN's lattice, with the valence edge raised as spin–orbit coupling raises r²SCAN's. The code is our DFT code, but for the channel's lattice and spin–orbit shift and the glass's ε∞, which are VASP's.", "check_against_measurements": {"summary": "This method failed its check, against internal photoemission from one group on 12 channels and photoemission from seven groups on silicon. Between channels, a change in the insulator's conduction edge over the channel's valence edge was 0.68 eV off (root mean square), where 0.5 was allowed and predicting no change gives 0.70. A change of insulator was 0.69 eV off for electrons, against 0.64, and 0.87 for holes, against 0.92. Without silica, both were about twice as far off as predicting no change. Against internal photoemission, the conduction edges of insulators other than silica lay 0.5 eV too low on silicon, on average, and 0.5 eV too high on germanium. Barriers for holes were 0.7 eV too high on average, and Al₂O₃'s and HfO₂'s on silicon 0.9 to 2.3 eV too high. Nine of the alloy channels weren't compared, SiGe among them. The channel's gap, which the barrier for electrons subtracts, is unchecked, as are the density, the permittivity and the bonds.", "properties": {}}, "caveats": ["The potential feels no long-range field, and it sets where the ions near the interface end up, and so the interface's dipole. Melting eight pairs again in r²SCAN moved their mean barriers by up to 0.7 eV, and the standard errors leave that out.", "A stack has a gap if r²SCAN gives it over 0.3 eV at its one k-point. The others are averaged in, and the mean is unsound if they are the majority.", "By our own rule, a cell is partly crystallised if its cations' strongest Bragg peak is over half a perfect crystal's. Glassy ones have 0.15 to 0.4 of it, and some lie between.", "The hybrid's gaps of these glasses can miss those of real films by about 2 eV either way. Silica's is 9.9 eV against a measured 8.9 (Afanas'ev and Stesmans, 2000)."], "this_stack": {"electron_barrier_ev": 1.426, "hole_barrier_ev": 3.645, "r2scan_gap_at_one_k_point_ev": 0.995}, "mean_of_all_stacks": {"electron_barrier_ev": 2.191, "hole_barrier_ev": 2.88, "percent_with_a_gap": 100.0}, "partly_crystallised": false, "strongest_bragg_peak_of_the_cations": 0.232, "mean_atom_of_the_channel_faces": {"bonds_to_insulator_anions": 2.125, "bonds_to_insulator_cations": 0.0, "bonds_along_the_face": 0.0, "share_with_under_four_bonds": 0.0}, "largest_force_left_ev_angstrom": 0.133, "quench_ps": 14.1, "structure_from_learned_potential": {"lattice_angstrom": [[11.361, 0.0, 0.0], [0.0, 11.361, 0.0], [0.0, 0.0, 33.18]], "sites_fractional": [["Ge", 0.987, 0.9835, 0.4212], ["Ge", 0.2841, 0.2581, 0.4324], ["Ge", 0.0092, 0.534, 0.4295], ["Ge", 0.237, 0.7285, 0.4358], ["Ge", 0.5156, 0.024, 0.4285], ["Ge", 0.739, 0.2276, 0.4303], ["Ge", 0.4889, 0.486, 0.4277], ["Ge", 0.7834, 0.7717, 0.4188], ["Ge", 0.1226, 0.3713, 0.394], ["Ge", 0.3789, 0.1262, 0.3832], ["Ge", 0.1398, 0.8726, 0.3872], ["Ge", 0.3753, 0.6286, 0.3885], ["Ge", 0.6371, 0.379, 0.3878], ["Ge", 0.8718, 0.1236, 0.3832], ["Ge", 0.625, 0.8797, 0.3864], ["Ge", 0.8874, 0.6298, 0.3784], ["Ge", 0.0017, 0.2541, 0.3452], ["Ge", 0.2531, 0.0011, 0.3429], ["Ge", 0.0126, 0.7588, 0.3408], ["Ge", 0.2475, 0.4979, 0.3463], ["Ge", 0.5074, 0.2558, 0.3433], ["Ge", 0.7466, 0.0004, 0.3415], ["Ge", 0.4988, 0.752, 0.3446], ["Ge", 0.7536, 0.502, 0.3424], ["Ge", 0.125, 0.125, 0.2996], ["Ge", 0.375, 0.375, 0.2996], ["Ge", 0.125, 0.625, 0.2996], ["Ge", 0.375, 0.875, 0.2996], ["Ge", 0.625, 0.125, 0.2996], ["Ge", 0.875, 0.375, 0.2996], ["Ge", 0.625, 0.625, 0.2996], ["Ge", 0.875, 0.875, 0.2996], ["Ge", 0.0, 0.0, 0.2568], ["Ge", 0.25, 0.25, 0.2568], ["Ge", 0.0, 0.5, 0.2568], ["Ge", 0.25, 0.75, 0.2568], ["Ge", 0.5, 0.0, 0.2568], ["Ge", 0.75, 0.25, 0.2568], ["Ge", 0.5, 0.5, 0.2568], ["Ge", 0.75, 0.75, 0.2568], ["Ge", 0.125, 0.375, 0.214], ["Ge", 0.375, 0.125, 0.214], ["Ge", 0.125, 0.875, 0.214], ["Ge", 0.375, 0.625, 0.214], ["Ge", 0.625, 0.375, 0.214], ["Ge", 0.875, 0.125, 0.214], ["Ge", 0.625, 0.875, 0.214], ["Ge", 0.875, 0.625, 0.214], ["Ge", 0.0, 0.25, 0.1712], ["Ge", 0.25, 0.0, 0.1712], ["Ge", 0.0, 0.75, 0.1712], ["Ge", 0.25, 0.5, 0.1712], ["Ge", 0.5, 0.25, 0.1712], ["Ge", 0.75, 0.0, 0.1712], ["Ge", 0.5, 0.75, 0.1712], ["Ge", 0.75, 0.5, 0.1712], ["Ge", 0.125, 0.125, 0.1284], ["Ge", 0.375, 0.375, 0.1284], ["Ge", 0.125, 0.625, 0.1284], ["Ge", 0.375, 0.875, 0.1284], ["Ge", 0.625, 0.125, 0.1284], ["Ge", 0.875, 0.375, 0.1284], ["Ge", 0.625, 0.625, 0.1284], ["Ge", 0.875, 0.875, 0.1284], ["Ge", 0.9978, 0.9963, 0.0832], ["Ge", 0.2506, 0.2524, 0.0843], ["Ge", 0.9973, 0.4955, 0.0845], ["Ge", 0.2481, 0.7506, 0.0847], ["Ge", 0.5023, 0.9964, 0.083], ["Ge", 0.7526, 0.2498, 0.0844], ["Ge", 0.4904, 0.5056, 0.0854], ["Ge", 0.7455, 0.7568, 0.0849], ["Ge", 0.1151, 0.3625, 0.0401], ["Ge", 0.3819, 0.131, 0.0415], ["Ge", 0.1483, 0.8931, 0.0408], ["Ge", 0.3589, 0.6162, 0.0388], ["Ge", 0.6267, 0.3882, 0.047], ["Ge", 0.8564, 0.1108, 0.0389], ["Ge", 0.6344, 0.8849, 0.0363], ["Ge", 0.8727, 0.6306, 0.0447], ["Ge", 0.0123, 0.203, 0.9976], ["Ge", 0.2581, 0.0625, 0.9861], ["Ge", 0.0223, 0.7433, 0.0088], ["Ge", 0.2033, 0.5105, 0.9937], ["Ge", 0.5209, 0.2609, 0.0015], ["Ge", 0.7015, 0.0461, 0.978], ["Ge", 0.5153, 0.7247, 0.0022], ["Ge", 0.7311, 0.5214, 0.0012], ["O", 0.8852, 0.8662, 0.725], ["O", 0.6182, 0.1318, 0.534], ["O", 0.5655, 0.9919, 0.9537], ["O", 0.7662, 0.0221, 0.67], ["Ta", 0.7026, 0.7208, 0.6513], ["La", 0.9181, 0.1158, 0.8938], ["Ta", 0.4206, 0.6043, 0.8343], ["Ta", 0.5501, 0.7279, 0.5727], ["O", 0.2153, 0.9471, 0.5818], ["O", 0.005, 0.0739, 0.6316], ["O", 0.1202, 0.6303, 0.4483], ["Ta", 0.6959, 0.1628, 0.7944], ["O", 0.2235, 0.1484, 0.6511], ["O", 0.9149, 0.6738, 0.538], ["O", 0.7321, 0.711, 0.9104], ["O", 0.1237, 0.8905, 0.514], ["Ta", 0.3854, 0.7457, 0.7586], ["Ta", 0.0233, 0.6554, 0.8289], ["O", 0.7721, 0.0488, 0.5873], ["O", 0.8648, 0.6805, 0.8262], ["O", 0.1915, 0.4451, 0.9463], ["O", 0.9681, 0.1346, 0.5412], ["O", 0.071, 0.8595, 0.648], ["O", 0.9081, 0.5237, 0.4703], ["O", 0.1027, 0.0769, 0.9851], ["Ta", 0.9213, 0.4859, 0.6726], ["O", 0.9803, 0.6491, 0.8975], ["O", 0.7835, 0.4375, 0.96], ["O", 0.7899, 0.356, 0.6685], ["O", 0.5811, 0.6369, 0.8455], ["La", 0.7129, 0.826, 0.8389], ["O", 0.1955, 0.6993, 0.5647], ["O", 0.6667, 0.2166, 0.6346], ["O", 0.25, 0.2519, 0.7975], ["O", 0.8614, 0.4859, 0.6141], ["O", 0.5502, 0.2241, 0.8016], ["O", 0.2974, 0.7648, 0.4834], ["O", 0.8186, 0.2766, 0.7932], ["O", 0.3065, 0.3123, 0.8755], ["O", 0.3137, 0.1964, 0.4804], ["O", 0.6971, 0.0784, 0.743], ["O", 0.6707, 0.7081, 0.5377], ["La", 0.0067, 0.4375, 0.9217], ["O", 0.0687, 0.2923, 0.8697], ["O", 0.0624, 0.3761, 0.7927], ["O", 0.4791, 0.6179, 0.7684], ["O", 0.1098, 0.233, 0.7268], ["Ta", 0.7432, 0.3612, 0.61], ["O", 0.7953, 0.2992, 0.8934], ["O", 0.3042, 0.3681, 0.6959], ["O", 0.4124, 0.0685, 0.8938], ["O", 0.3695, 0.3882, 0.434], ["Ta", 0.6684, 0.3386, 0.9233], ["O", 0.4246, 0.8286, 0.555], ["O", 0.4931, 0.0632, 0.676], ["O", 0.0266, 0.1356, 0.7858], ["Ta", 0.1627, 0.9895, 0.6314], ["O", 0.9738, 0.2498, 0.9489], ["O", 0.7206, 0.4776, 0.5237], ["O", 0.8357, 0.8048, 0.6313], ["O", 0.6099, 0.8473, 0.6098], ["O", 0.1059, 0.0203, 0.8886], ["Ta", 0.5641, 0.6539, 0.9102], ["O", 0.785, 0.6039, 0.6783], ["O", 0.6174, 0.6171, 0.9766], ["O", 0.8926, 0.8674, 0.4382], ["Ta", 0.1841, 0.1098, 0.7712], ["Ta", 0.5527, 0.4626, 0.5315], ["La", 0.0108, 0.7036, 0.5983], ["O", 0.7885, 0.2352, 0.4812], ["La", 0.0724, 0.7727, 0.7169], ["O", 0.6121, 0.4921, 0.9077], ["O", 0.9585, 0.9071, 0.5745], ["O", 0.2958, 0.9292, 0.6613], ["Ta", 0.959, 0.2888, 0.7602], ["O", 0.6005, 0.6298, 0.6198], ["O", 0.4653, 0.5841, 0.5549], ["Ta", 0.3677, 0.009, 0.7053], ["O", 0.473, 0.3317, 0.9557], ["O", 0.873, 0.2051, 0.7168], ["O", 0.4039, 0.6074, 0.89], ["O", 0.0589, 0.3813, 0.6559], ["O", 0.6047, 0.1508, 0.4395], ["O", 0.2931, 0.1799, 0.9516], ["O", 0.117, 0.5204, 0.8508], ["O", 0.4712, 0.7532, 0.9504], ["Ta", 0.2586, 0.8199, 0.5374], ["Ta", 0.1767, 0.287, 0.6791], ["O", 0.81, 0.2772, 0.5687], ["O", 0.6542, 0.2079, 0.9711], ["Ta", 0.8039, 0.6111, 0.5052], ["La", 0.4249, 0.3299, 0.7588], ["Ta", 0.7851, 0.1493, 0.5304], ["O", 0.5464, 0.8254, 0.8864], ["O", 0.5328, 0.5195, 0.477], ["Ta", 0.9842, 0.9876, 0.5204], ["O", 0.4401, 0.8948, 0.739], ["Ta", 0.8746, 0.9768, 0.6221], ["Ta", 0.4504, 0.15, 0.5126], ["O", 0.312, 0.8545, 0.8884], ["O", 0.7351, 0.0544, 0.8325], ["O", 0.8854, 0.8862, 0.8794], ["O", 0.6767, 0.8578, 0.7726], ["O", 0.2715, 0.707, 0.724], ["O", 0.0928, 0.803, 0.8415], ["O", 0.4825, 0.3189, 0.5202], ["Ta", 0.4448, 0.9236, 0.9221], ["O", 0.8019, 0.0277, 0.9395], ["O", 0.6133, 0.2805, 0.7212], ["O", 0.9381, 0.8084, 0.968], ["Ta", 0.7343, 0.9153, 0.7253], ["Ta", 0.1775, 0.3642, 0.8376], ["O", 0.1906, 0.9833, 0.7316], ["O", 0.3387, 0.1472, 0.7368], ["Ta", 0.724, 0.2038, 0.6915], ["Ta", 0.8864, 0.768, 0.9165], ["O", 0.2414, 0.0057, 0.8123], ["Ta", 0.1942, 0.9219, 0.8591], ["O", 0.3988, 0.0998, 0.5604], ["O", 0.0884, 0.6194, 0.983], ["O", 0.8204, 0.9936, 0.5086], ["O", 0.9388, 0.4285, 0.7261], ["O", 0.7366, 0.6981, 0.4622], ["O", 0.0603, 0.6572, 0.7756], ["O", 0.0265, 0.0488, 0.4666], ["La", 0.5574, 0.0491, 0.6075], ["O", 0.4667, 0.0092, 0.479], ["O", 0.6388, 0.8109, 0.6929], ["O", 0.6042, 0.4103, 0.5868], ["O", 0.3509, 0.4654, 0.816], ["O", 0.0177, 0.6201, 0.6678], ["O", 0.3209, 0.9395, 0.962], ["Ta", 0.3984, 0.2302, 0.9112], ["O", 0.5588, 0.2548, 0.891], ["O", 0.3333, 0.739, 0.813]]}, "structure_after_r2scan": {"lattice_angstrom": [[11.361, 0.0, 0.0], [0.0, 11.361, 0.0], [0.0, 0.0, 33.18]], "sites_fractional": [["Ge", 0.9874, 0.9769, 0.4205], ["Ge", 0.2825, 0.2566, 0.4303], ["Ge", 0.0131, 0.5276, 0.4263], ["Ge", 0.2339, 0.7212, 0.4327], ["Ge", 0.5137, 0.021, 0.4275], ["Ge", 0.7325, 0.2214, 0.4292], ["Ge", 0.4804, 0.4834, 0.4261], ["Ge", 0.7865, 0.7685, 0.4222], ["Ge", 0.121, 0.3645, 0.3928], ["Ge", 0.3787, 0.1241, 0.3825], ["Ge", 0.1392, 0.8699, 0.3866], ["Ge", 0.3729, 0.6247, 0.3861], ["Ge", 0.6346, 0.378, 0.389], ["Ge", 0.8685, 0.1178, 0.3838], ["Ge", 0.6274, 0.875, 0.3886], ["Ge", 0.8855, 0.6292, 0.379], ["Ge", 0.9984, 0.2496, 0.3443], ["Ge", 0.2518, 0.9996, 0.3419], ["Ge", 0.0102, 0.7573, 0.3403], ["Ge", 0.2445, 0.494, 0.345], ["Ge", 0.5073, 0.2545, 0.343], ["Ge", 0.7444, 0.9961, 0.3414], ["Ge", 0.4994, 0.7511, 0.3441], ["Ge", 0.7515, 0.5004, 0.3423], ["Ge", 0.125, 0.125, 0.2996], ["Ge", 0.375, 0.375, 0.2996], ["Ge", 0.125, 0.625, 0.2996], ["Ge", 0.375, 0.875, 0.2996], ["Ge", 0.625, 0.125, 0.2996], ["Ge", 0.875, 0.375, 0.2996], ["Ge", 0.625, 0.625, 0.2996], ["Ge", 0.875, 0.875, 0.2996], ["Ge", 0.0, 0.0, 0.2568], ["Ge", 0.25, 0.25, 0.2568], ["Ge", 0.0, 0.5, 0.2568], ["Ge", 0.25, 0.75, 0.2568], ["Ge", 0.5, 0.0, 0.2568], ["Ge", 0.75, 0.25, 0.2568], ["Ge", 0.5, 0.5, 0.2568], ["Ge", 0.75, 0.75, 0.2568], ["Ge", 0.125, 0.375, 0.214], ["Ge", 0.375, 0.125, 0.214], ["Ge", 0.125, 0.875, 0.214], ["Ge", 0.375, 0.625, 0.214], ["Ge", 0.625, 0.375, 0.214], ["Ge", 0.875, 0.125, 0.214], ["Ge", 0.625, 0.875, 0.214], ["Ge", 0.875, 0.625, 0.214], ["Ge", 0.0, 0.25, 0.1712], ["Ge", 0.25, 0.0, 0.1712], ["Ge", 0.0, 0.75, 0.1712], ["Ge", 0.25, 0.5, 0.1712], ["Ge", 0.5, 0.25, 0.1712], ["Ge", 0.75, 0.0, 0.1712], ["Ge", 0.5, 0.75, 0.1712], ["Ge", 0.75, 0.5, 0.1712], ["Ge", 0.125, 0.125, 0.1284], ["Ge", 0.375, 0.375, 0.1284], ["Ge", 0.125, 0.625, 0.1284], ["Ge", 0.375, 0.875, 0.1284], ["Ge", 0.625, 0.125, 0.1284], ["Ge", 0.875, 0.375, 0.1284], ["Ge", 0.625, 0.625, 0.1284], ["Ge", 0.875, 0.875, 0.1284], ["Ge", 0.9971, 0.9975, 0.082], ["Ge", 0.2535, 0.2503, 0.0857], ["Ge", 0.9994, 0.4959, 0.0858], ["Ge", 0.2441, 0.7568, 0.0845], ["Ge", 0.5031, 0.9954, 0.0837], ["Ge", 0.7541, 0.2486, 0.0862], ["Ge", 0.4908, 0.5068, 0.0873], ["Ge", 0.7481, 0.7557, 0.0843], ["Ge", 0.1249, 0.3693, 0.0429], ["Ge", 0.3814, 0.1279, 0.0423], ["Ge", 0.1428, 0.893, 0.0371], ["Ge", 0.3702, 0.6309, 0.042], ["Ge", 0.6254, 0.385, 0.0506], ["Ge", 0.8614, 0.1208, 0.0382], ["Ge", 0.6344, 0.8872, 0.0359], ["Ge", 0.8773, 0.6272, 0.0445], ["Ge", 0.0206, 0.2205, 0.9997], ["Ge", 0.257, 0.0608, 0.987], ["Ge", 0.0218, 0.7343, 0.005], ["Ge", 0.2265, 0.5188, 0.0023], ["Ge", 0.5225, 0.2582, 0.0046], ["Ge", 0.7116, 0.0467, 0.9814], ["Ge", 0.5227, 0.7292, 0.0007], ["Ge", 0.7291, 0.5178, 0.007], ["O", 0.8872, 0.8628, 0.724], ["O", 0.6118, 0.1224, 0.5323], ["O", 0.5849, 0.9848, 0.9525], ["O", 0.758, 0.0059, 0.6654], ["Ta", 0.6886, 0.7063, 0.6477], ["La", 0.9414, 0.13, 0.9023], ["Ta", 0.4196, 0.599, 0.8278], ["Ta", 0.5263, 0.6979, 0.5726], ["O", 0.203, 0.9378, 0.5738], ["O", 0.9992, 0.0382, 0.6291], ["O", 0.1202, 0.6228, 0.4477], ["Ta", 0.6789, 0.1701, 0.7831], ["O", 0.2113, 0.1418, 0.6437], ["O", 0.8916, 0.6342, 0.5416], ["O", 0.7294, 0.7077, 0.9069], ["O", 0.0969, 0.8472, 0.512], ["Ta", 0.3884, 0.739, 0.7518], ["Ta", 0.0281, 0.6518, 0.83], ["O", 0.7598, 0.0332, 0.5834], ["O", 0.8721, 0.695, 0.839], ["O", 0.2561, 0.4582, 0.9551], ["O", 0.9567, 0.099, 0.5395], ["O", 0.1034, 0.8336, 0.6443], ["O", 0.9124, 0.5087, 0.4675], ["O", 0.1006, 0.0892, 0.9836], ["Ta", 0.9096, 0.4705, 0.6681], ["O", 0.0031, 0.6304, 0.8968], ["O", 0.7621, 0.4286, 0.965], ["O", 0.7844, 0.3338, 0.6641], ["O", 0.5788, 0.6369, 0.8413], ["La", 0.7124, 0.8509, 0.8386], ["O", 0.1929, 0.6795, 0.562], ["O", 0.6561, 0.2035, 0.6291], ["O", 0.2504, 0.2426, 0.7917], ["O", 0.8602, 0.4669, 0.6105], ["O", 0.5396, 0.2358, 0.7975], ["O", 0.295, 0.76, 0.4803], ["O", 0.8145, 0.2696, 0.7877], ["O", 0.2911, 0.3225, 0.8774], ["O", 0.3082, 0.1922, 0.4786], ["O", 0.6838, 0.0573, 0.7372], ["O", 0.6424, 0.6437, 0.5383], ["La", 0.089, 0.4474, 0.9208], ["O", 0.07, 0.2909, 0.8656], ["O", 0.0544, 0.3618, 0.7884], ["O", 0.476, 0.6067, 0.7624], ["O", 0.1096, 0.2288, 0.7198], ["Ta", 0.7396, 0.3441, 0.6053], ["O", 0.7849, 0.2808, 0.8987], ["O", 0.3016, 0.3629, 0.689], ["O", 0.4257, 0.0844, 0.8983], ["O", 0.361, 0.3892, 0.4362], ["Ta", 0.664, 0.3383, 0.927], ["O", 0.4116, 0.8116, 0.5564], ["O", 0.5129, 0.0645, 0.6737], ["O", 0.0288, 0.1216, 0.7768], ["Ta", 0.1653, 0.9754, 0.6257], ["O", 0.9977, 0.2825, 0.9512], ["O", 0.7103, 0.4415, 0.5112], ["O", 0.8356, 0.7885, 0.6338], ["O", 0.6197, 0.822, 0.6029], ["O", 0.1181, 0.0268, 0.8813], ["Ta", 0.5623, 0.6553, 0.9028], ["O", 0.7699, 0.5829, 0.6726], ["O", 0.627, 0.62, 0.9851], ["O", 0.9017, 0.8583, 0.443], ["Ta", 0.1871, 0.1021, 0.7615], ["Ta", 0.5451, 0.4624, 0.5273], ["La", 0.0073, 0.6824, 0.5945], ["O", 0.7927, 0.2183, 0.4791], ["La", 0.0631, 0.7566, 0.7122], ["O", 0.6062, 0.5008, 0.9107], ["O", 0.9377, 0.8776, 0.5707], ["O", 0.3218, 0.9405, 0.6488], ["Ta", 0.9527, 0.2719, 0.7546], ["O", 0.5599, 0.6235, 0.625], ["O", 0.4374, 0.5601, 0.5573], ["Ta", 0.3778, 0.0076, 0.6977], ["O", 0.4781, 0.3317, 0.9593], ["O", 0.8627, 0.1832, 0.7127], ["O", 0.3971, 0.6136, 0.8829], ["O", 0.0526, 0.3754, 0.651], ["O", 0.5965, 0.1503, 0.4418], ["O", 0.2943, 0.1841, 0.9542], ["O", 0.1308, 0.5158, 0.8443], ["O", 0.4837, 0.7506, 0.9475], ["Ta", 0.2456, 0.8031, 0.5339], ["Ta", 0.1739, 0.2822, 0.6716], ["O", 0.8115, 0.2605, 0.565], ["O", 0.6494, 0.2015, 0.9734], ["Ta", 0.7986, 0.5785, 0.5015], ["La", 0.4215, 0.3339, 0.7517], ["Ta", 0.7791, 0.1325, 0.5274], ["O", 0.5502, 0.8371, 0.8825], ["O", 0.5142, 0.5298, 0.4756], ["Ta", 0.9653, 0.9572, 0.5138], ["O", 0.4411, 0.8897, 0.7318], ["Ta", 0.8624, 0.9537, 0.6167], ["Ta", 0.4452, 0.1459, 0.5097], ["O", 0.3252, 0.8751, 0.8834], ["O", 0.709, 0.0564, 0.8204], ["O", 0.8873, 0.8921, 0.8821], ["O", 0.68, 0.836, 0.7701], ["O", 0.2647, 0.6991, 0.7218], ["O", 0.1079, 0.7915, 0.8427], ["O", 0.4828, 0.3148, 0.5172], ["Ta", 0.4564, 0.9328, 0.9214], ["O", 0.8233, 0.044, 0.9462], ["O", 0.6193, 0.2598, 0.7226], ["O", 0.9352, 0.7785, 0.9611], ["Ta", 0.7321, 0.8987, 0.723], ["Ta", 0.1761, 0.3538, 0.8302], ["O", 0.1985, 0.9801, 0.7207], ["O", 0.3429, 0.1443, 0.7297], ["Ta", 0.7147, 0.1793, 0.6857], ["Ta", 0.8903, 0.7489, 0.9079], ["O", 0.2412, 0.9975, 0.8028], ["Ta", 0.203, 0.9239, 0.8528], ["O", 0.3936, 0.0953, 0.5578], ["O", 0.105, 0.6119, 0.9838], ["O", 0.8009, 0.9746, 0.5046], ["O", 0.9303, 0.4114, 0.7214], ["O", 0.7389, 0.693, 0.4659], ["O", 0.041, 0.6584, 0.7755], ["O", 0.0294, 0.0373, 0.4671], ["La", 0.5501, 0.0277, 0.6013], ["O", 0.4612, 0.0023, 0.4776], ["O", 0.6346, 0.7931, 0.6907], ["O", 0.6111, 0.4147, 0.5828], ["O", 0.351, 0.4562, 0.8114], ["O", 0.0036, 0.6082, 0.6659], ["O", 0.3332, 0.9443, 0.9613], ["Ta", 0.3933, 0.2455, 0.9131], ["O", 0.5447, 0.2817, 0.8904], ["O", 0.3379, 0.7374, 0.8064]]}, "definitions": "The barrier for holes is the channel's valence edge less the insulator's, and that for electrons is the insulator's conduction edge less the channel's. By our own rule, the glass's valence edge passes over one filled level for every 20 anions, which in oxides usually puts it 0.2 to 0.7 eV under the highest, and with nitrogen can put it further. Its conduction edge passes over up to as many empty levels that are spread over fewer than ten atoms.", "run_times": ["r²SCAN and HSE06 on the channel's crystal in our DFT code (8 atoms): 44 s on 16 vCPUs (Intel Xeon).", "melt, quench and vibrations of the glass with PET-MAD, 6 runs (99 atoms): 1,501 to 2,446 s each on 4 vCPUs (AMD EPYC).", "r²SCAN relaxation of the glass in our DFT code, 6 runs (99 atoms): 170 to 598 s each on 16 vCPUs (AMD EPYC, Intel Xeon).", "levels of the glass in our DFT code, once with HSE06 and twice with dielectric-dependent PBE0, 6 runs (99 atoms): 294 to 474 s each on 16 vCPUs (AMD EPYC, Intel Xeon).", "melt and quench of the insulator on the channel with PET-MAD, 10 runs (223 atoms): 635 to 1,416 s each on 16 vCPUs (AMD EPYC, Intel Xeon).", "r²SCAN relaxation of the stack in our DFT code, 10 runs (223 atoms): 253 to 836 s each on 16 vCPUs (AMD EPYC, Intel Xeon)."]}